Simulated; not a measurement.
{"formula": "YAuS2", "space_group": "R-3m", "property": "point defect", "of": {"defect": "Au vacancy"}, "method": {"name": "HSE06 supercell at one k-point, with the atoms held where r²SCAN+rVV10 left them after a search in PBEsol, and corrected for its size", "program": "VASP 6.6.1, with our DFT code for the band gap and the permittivities, and pydefect 0.10.1 for the correction"}, "notes": ["Charges from +3 to −1 were calculated, in a supercell of 48 atoms whose images lie 11.2 Å apart. There, at one mean-value k-point, away from Γ, VASP relaxed 16 defect structures with PBEsol, and then, with r²SCAN+rVV10, the best at each charge that the defect held. A relaxation stops, often at its first step in the second functional, once it is predicted to gain under 4 meV more in the first or 8 meV in the second, and that gain is counted. One that runs out of steps may have up to 50 meV left. The size correction (after Kumagai and Oba) uses a static permittivity of 9.0 to 10.0 by axis.", "The remaining notes are on the crystal's structure and ground state.", "The gap in r²SCAN+rVV10 is typically 20 to 30% too narrow, by our tests.", "With spin–orbit coupling a gap in r²SCAN+rVV10 is usually too narrow, so it needn't be nearer the real one than the gap without."], "caution": "Some of these results are doubtful; see the notes after them.", "values": {"host_band_gap_eV": 2.76, "stable_charges": [0, -1], "transition_levels": [{"charges": "0/-1", "above_valence_band_eV": 0.08, "below_conduction_band_eV": 2.67, "kind": "shallow acceptor"}]}, "structure": {"cell": {"a": 4.06, "c": 22.081}, "sites": [["Y", "3a", 0, 0, 0], ["Au", "3b", 0, 0, 0.5], ["S", "6c", 0, 0, 0.3968]], "relaxed_in": "r²SCAN+rVV10", "starting_structure": "a calculated one from the Alexandria database"}, "ground_state": {"method": "r²SCAN+rVV10", "program": "our DFT code", "energy_above_hull_meV_per_atom": 78, "magnetic_order": "none"}, "notes_on_the_results": {"notes": ["VASP then ran HSE06 on three of the defect's structures and on the perfect cell, with the atoms held. Those are the states that were stable in r²SCAN or might become so, and the hybrid hasn't tested any other charge. The valence-band top is the perfect cell's highest level, moved by r²SCAN's step from its k-point to the true top, and the gap of 2.8 eV is HSE06's by our DFT code. These values leave out spin–orbit coupling, which narrows the ground state's gap by 0.18 eV.", "As the Fermi level rises through the gap, the defect's charge goes from 0 to −1. (0/−1) is shallow: no deeper state of its hole was found, and a hydrogen-like model with a calculated band mass of 0.58 free-electron masses binds it by roughly 0.084 eV. No positive state was found to be stable in the gap (though the crossing (+2/−1) lies only 0.09 eV inside the valence band).", "Counting from the valence-band top, the study from r²SCAN+rVV10's energies, in the same gap, has (0/−1) shallow, about 0.084 eV from the valence-band top by a hydrogen-like model.", "At a charge of −1, its 2 nearest S (at first 2.28 Å away) move about 0.05 Å inwards.", "In HSE06 some of the charge is in a band at a charge of 0, so that state is left out.", "At a charge of +2, HSE06 leaves a force of 0.8 eV/Å, net of any in the perfect cell, on an atom of a localised state that misses being stable by 0.36 eV, so that state might gain up to some tenths of an eV by relaxing.", "These further numbers aren't settled. A state at a charge of 0 isn't counted, since some of the charge is in a band. If it is counted, then by HSE06's own states, at +2, 0 and −1, (0/−1) lies 0.06 eV inside the valence band. The energy of so spread a hole depends on the cell. At its one k-point, the perfect crystal's highest filled level lies 0.29 eV below the valence-band top, and the hole gains up to 0.10 eV by exchange with itself.", "A shallow level's depth isn't the hybrid's own, since the model takes its mass and permittivity from the study in r²SCAN. HSE06 often makes so wide a gap too narrow, by a few tenths of an eV or, in the widest, by over 2 eV, so levels may lie further from one edge or both than is given, and one just inside the true gap may be missed.", "The remaining notes are on the crystal's structure and ground state.", "Another structure of this formula, one built by analogy with a form of YCuS₂, in space group Pnma, lies 37 meV per atom below the crystal."], "on_the_method": {"known_error": "This sort of defect wasn't checked systematically, but donors' levels deeper than 0.1 eV were 0.3 eV from measured ones on average, and anion vacancies' 0.5 eV."}}, "run_times": {"this_property": ["Our DFT code, r²SCAN single point, 2 runs (4 atoms): 4 s (100 k-points) and 7 s (400 k-points) on 4 vCPUs (AMD EPYC).", "Our DFT code, r²SCAN single point with band energies, 4 runs (4 atoms): from 5 s (100 k-points, bands at 18 k-points) to 7 s (196 k-points, bands at 4 k-points) on 4 vCPUs, summing to 24 s.", "Our DFT code, HSE06 single point with band energies (4 atoms, 100 k-points, bands at 4 k-points): 24 s on 16 vCPUs (Intel Xeon).", "Our DFT code, r²SCAN DFPT Γ-point phonons, permittivity and Born charges with their ground state (4 atoms, 196 k-points, further k-points of its own for the field's response): 47 s on 4 vCPUs (Intel Xeon).", "pydefect, finite-size charge corrections, 20 runs: 2 to 3 s each on 4 vCPUs (AMD EPYC), summing to 48 s.", "Its runs, timed or not, include those on the perfect crystal, and the semilocal search for the defect's structures."]}}